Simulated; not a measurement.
{"formula": "MnPF", "space_group": "P-1", "property": "dielectric response", "method": {"name": "PBEsol+U (U = 3.9 eV on Mn) perturbation theory, at 0 K", "program": "dft", "known_error": "In our tests of PBEsol on magnetic insulators, nearly all with a U, the electronic permittivity was typically 17% above the measured one (17 crystals, whose mean errors ran from 5 to 40%), and the static one typically 15% off, mostly too high, and at worst by about 43% (19, many measured at room temperature)."}, "notes": ["The remaining notes are on the crystal's structure and ground state.", "r²SCAN can choose the wrong magnetic order, or give one to a crystal that really has none."], "caution": "The crystal's structure or ground state is in some doubt; see the notes after the results.", "values": {"static_permittivity": null, "electronic_permittivity": null, "ionic_permittivity": null, "refractive_index": null, "principal_refractive_indices": null, "birefringence": null, "reflectance_below_the_gap": null, "electronic_polarisability_Å3_per_formula_unit": null, "static_permittivity_tensor": null, "electronic_permittivity_tensor": null, "born_charges_e": null, "infrared_active_frequencies_cm-1": null, "permittivity_that_each_adds": null, "other_optical_frequencies_cm-1": null, "highest_polar_longitudinal_frequency_cm-1": null}, "structure": {"cell": {"a": 3.79, "b": 4.452, "c": 6.075, "alpha": 101.01, "beta": 99.12, "gamma": 103.18}, "sites": [["Mn", "2i", 0.1751, 0.4382, 0.257], ["P", "2i", 0.2696, 0.9274, 0.0821], ["F", "2i", 0.2434, 0.3949, 0.6047]], "relaxed_in": "r²SCAN", "starting_structure": "a calculated one from the Alexandria database"}, "ground_state": {"method": "r²SCAN", "program": "dft", "energy_above_hull_meV_per_atom": 202, "magnetic_order": "antiferromagnetic"}, "notes_on_the_results": {"notes": ["No permittivity is given. In r²SCAN the gap is under 0.3 eV, so the crystal was relaxed again in PBEsol+U, with a U of 3.9 eV on Mn. These results are for that crystal, and the structure that is given is the one from which it began. The new cell is 3.9% larger. In PBEsol+U the crystal has no gap, so it screens a steady field completely.", "The remaining notes are on the crystal's structure and ground state.", "Without a U, the gap in r²SCAN of a compound with moments on an open d shell can be several times too narrow."]}, "run_times": {"this_property": ["r²SCAN+U single point, 4 runs (6 atoms, spin-polarised): from 14 s (60 k-points, light settings) to 28 s (112 k-points) on 4 vCPUs (Intel Xeon), summing to 82 s.", "r²SCAN+U single point, 2 runs (6 atoms, spin-polarised): 38 s (420 k-points) and 42 s (480 k-points) on 16 vCPUs (Intel Xeon).", "r²SCAN+U search for the lowest filling of the orbitals, 2 runs (6 atoms, 30 k-points, spin-polarised, light settings): 14 to 16 s each on 4 vCPUs (Intel Xeon).", "r²SCAN+U relaxation (6 atoms, 216 k-points, spin-polarised, 11 steps): 34 s on 16 vCPUs (Intel Xeon).", "PBEsol+U single point, 4 runs (6 atoms, spin-polarised): from 13 s (60 k-points, light settings) to 27 s (112 k-points) on 4 vCPUs (Intel Xeon), summing to 78 s.", "PBEsol+U single point (6 atoms, 910 k-points, spin-polarised): 28 s on 16 vCPUs (Intel Xeon).", "PBEsol+U search for the lowest filling of the orbitals, 2 runs (6 atoms, spin-polarised, light settings): 9 s (24 k-points) and 25 s (30 k-points) on 4 vCPUs (Intel Xeon).", "PBEsol+U relaxation (6 atoms, 432 k-points, spin-polarised, 10 steps): 51 s on 16 vCPUs (Intel Xeon).", "PBEsol+U single point with band energies, 3 runs (6 atoms, 910 k-points, spin-polarised): from 19 s (bands at 15 k-points) to 54 s (bands at 1,189 k-points) on 16 vCPUs (Intel Xeon), summing to 95 s.", "Together these used 92 vCPU-minutes."]}}